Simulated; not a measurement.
{"formula": "BiCuSnS4", "space_group": "Imma", "property": "phonon spectrum", "method": {"name": "harmonic phonons by finite displacements in r²SCAN", "program": "The DFT code for the forces and phonopy 4.13 for the interpolation, with our own scripts for the force constants and sums", "known_error": "In our tests on crystals that r²SCAN makes metals without moments, the entropy at 298 K was typically 2% from the measured one and at worst 13% too low (13 crystals), the highest optical frequency at Γ, without any longitudinal shift, typically 4% and at worst 14% (14), and the zone's boundary wasn't tested."}, "notes": ["The force constants are from frozen waves at 5 distinct wavevectors, on a superlattice that is at least 15 Å across.", "The electrons are smeared by 0.15 eV, which weakens any anomaly that comes from the Fermi surface.", "The sums over the modes are given whether or not the crystal survives to each temperature, and leave out anharmonicity, thermal expansion and the electrons' part.", "The k-points can move a metal's low modes far: in our tests a denser mesh raised one by half in one metal, and made a large imaginary one real in another.", "An instability that the Fermi surface causes between the calculated wavevectors could be missed, as could a weak one to a uniform strain.", "The Debye temperature is that of a Debye spectrum with the same mean frequency, and can lie far from the usual one, which rests on the sound waves.", "The dispersion's lines are in the reciprocal axes of the conventional cell, and run from Γ up to the wave that doubles the primitive cell. A point with * is interpolated, which is least sure for the lowest branches, and can make a real mode imaginary.", "Wavevectors q are in the reciprocal axes of the conventional cell.", "The vibrations are calculated without spin–orbit coupling, which can shift them with such heavy atoms.", "The remaining notes are on the crystal's structure and ground state.", "r²SCAN puts Cu's and Ag's filled d levels too high, so such a compound's gap is typically 0.6 to 1.1 eV too narrow, and can close."], "caution": "Some of these results are doubtful; see the notes after them.", "structure": {"cell": {"a": 7.62, "b": 7.738, "c": 10.723}, "sites": [["Bi", "4c", 0.25, 0.25, 0.25], ["Cu", "4e", 0, 0.25, 0.6331], ["Sn", "4a", 0, 0, 0], ["S", "8h", 0, 0.0107, 0.7598], ["S", "8i", 0.239, 0.25, 0.9893]], "relaxed_in": "r²SCAN", "starting_structure": "a calculated one from the Alexandria database"}, "values": {"has_imaginary_modes": false, "highest_frequency_cm-1": 334, "optical_frequencies_at_gamma_cm-1": [36, 38, 46, 60, 72, 74, 75, 78, 90, 98, 114, 115, 136, 156, 161, 169, 169, 181, 186, 189, 189, 190, 198, 206, 217, 221, 221, 231, 235, 250, 255, 268, 269, 276, 281, 290, 302, 308, 331], "frequencies_at_zone_boundary_cm-1": {"q = (0, 1/2, 1/2)": [29, 35, 37, 52, 59, 62, 64, 65, 74, 83, 94, 104, 108, 109, 123, 128, 130, 148, 155, 161, 164, 188, 192, 192, 204, 206, 214, 225, 230, 235, 249, 250, 251, 254, 257, 265, 270, 282, 283, 308, 317, 334], "q = (0, 0, 1)": [32, 49, 52, 55, 60, 63, 72, 74, 81, 82, 86, 89, 100, 115, 122, 128, 133, 140, 152, 157, 158, 187, 194, 197, 198, 212, 230, 231, 236, 242, 243, 247, 248, 248, 263, 275, 278, 283, 298, 301, 309, 325], "q = (1/2, 0, 1/2)": [35, 40, 45, 50, 51, 64, 65, 74, 76, 76, 89, 96, 102, 109, 123, 129, 144, 154, 157, 165, 177, 178, 187, 195, 208, 217, 223, 224, 233, 238, 241, 243, 246, 246, 260, 277, 280, 282, 292, 298, 312, 326], "q = (1/2, 1/2, 0)": [44, 44, 50, 50, 64, 64, 70, 70, 73, 73, 98, 98, 111, 111, 120, 120, 142, 142, 158, 158, 187, 187, 201, 201, 207, 207, 216, 216, 233, 233, 244, 244, 251, 251, 266, 266, 275, 275, 295, 295, 319, 319]}, "dispersion_cm-1": {"(ζ, 0, 0)": {"ζ = 0": [0, 0, 0, 36, 38, 46, 60, 72, 74, 75, 78, 90, 98, 114, 115, 136, 156, 161, 169, 169, 181, 186, 189, 189, 190, 198, 206, 217, 221, 221, 231, 235, 250, 255, 268, 269, 276, 281, 290, 302, 308, 331], "ζ = 1/2*": [35, 42, 44, 49, 54, 64, 67, 71, 75, 79, 87, 87, 88, 121, 123, 125, 144, 155, 170, 170, 173, 185, 186, 194, 202, 206, 217, 223, 233, 234, 242, 243, 244, 248, 266, 266, 284, 287, 294, 297, 315, 319], "ζ = 1": [32, 49, 52, 55, 60, 63, 72, 74, 81, 82, 86, 89, 100, 115, 122, 128, 133, 140, 152, 157, 158, 187, 194, 197, 198, 212, 230, 231, 236, 242, 243, 247, 248, 248, 263, 275, 278, 283, 298, 301, 309, 325]}, "(0, ζ, 0)": {"ζ = 0": [0, 0, 0, 36, 38, 46, 60, 72, 74, 75, 78, 90, 98, 114, 115, 136, 156, 161, 169, 169, 181, 186, 189, 189, 190, 198, 206, 217, 221, 221, 231, 235, 250, 255, 268, 269, 276, 281, 290, 302, 308, 331], "ζ = 1/2*": [24, 36, 44, 47, 57, 61, 64, 67, 73, 82, 94, 101, 104, 106, 120, 127, 139, 151, 157, 166, 170, 174, 193, 196, 196, 204, 216, 225, 228, 229, 246, 246, 252, 256, 258, 269, 271, 276, 292, 307, 317, 329], "ζ = 1": [32, 49, 52, 55, 60, 63, 72, 74, 81, 82, 86, 89, 100, 115, 122, 128, 133, 140, 152, 157, 158, 187, 194, 197, 198, 212, 230, 231, 236, 242, 243, 247, 248, 248, 263, 275, 278, 283, 298, 301, 309, 325]}, "(0, 0, ζ)": {"ζ = 0": [0, 0, 0, 36, 38, 46, 60, 72, 74, 75, 78, 90, 98, 114, 115, 136, 156, 161, 169, 169, 181, 186, 189, 189, 190, 198, 206, 217, 221, 221, 231, 235, 250, 255, 268, 269, 276, 281, 290, 302, 308, 331], "ζ = 1/2*": [33, 36, 43, 47, 55, 58, 65, 75, 75, 76, 78, 89, 99, 111, 120, 133, 148, 160, 161, 166, 175, 181, 188, 188, 198, 211, 212, 220, 224, 230, 234, 247, 252, 255, 268, 270, 277, 283, 293, 303, 308, 333], "ζ = 1": [32, 49, 52, 55, 60, 63, 72, 74, 81, 82, 86, 89, 100, 115, 122, 128, 133, 140, 152, 157, 158, 187, 194, 197, 198, 212, 230, 231, 236, 242, 243, 247, 248, 248, 263, 275, 278, 283, 298, 301, 309, 325]}}, "density_of_states": {"bin_width_cm-1": 20, "percent_of_modes": [0, 3, 8, 12, 5, 6, 4, 5, 5, 8, 6, 8, 9, 8, 5, 4, 2]}, "mean_frequency_cm-1": 172, "mean_frequency_by_element_cm-1": {"Bi": 82, "Cu": 100, "Sn": 119, "S": 225}, "debye_temperature_of_the_mean_frequency_K": 329, "widest_gap_cm-1": 0, "zero_point_energy_meV_per_atom": 31.9, "vibrational_free_energy_meV_per_atom": {"50 K": 31, "100 K": 26, "200 K": 6, "298 K": -25, "600 K": -163, "1000 K": -405}, "vibrational_entropy_J_per_K_mol_atoms": {"50 K": 4.9, "100 K": 12.8, "200 K": 25.8, "298 K": 34.8, "600 K": 51.6, "1000 K": 64.2}, "isochoric_heat_capacity_J_per_K_mol_atoms": {"50 K": 7.8, "100 K": 15.4, "200 K": 21.5, "298 K": 23.3, "600 K": 24.5, "1000 K": 24.8}, "isochoric_specific_heat_at_298_K_J_per_g_K": 0.314, "mean_on_site_force_constant_N_per_m": {"Bi": 121, "Cu": 45, "Sn": 129, "S": 103}, "rms_displacement_along_one_axis_at_298_K_Å": {"Bi": 0.111, "Cu": 0.138, "Sn": 0.103, "S": 0.101}, "rms_displacement_along_one_axis_at_0_K_Å": {"Bi": 0.037, "Cu": 0.056, "Sn": 0.04, "S": 0.053}, "rms_displacement_by_axis_at_298_K_Å": {"Bi": {"a": 0.101, "b": 0.121, "c": 0.111}, "Cu": {"a": 0.166, "b": 0.112, "c": 0.131}, "Sn": {"a": 0.112, "b": 0.096, "c": 0.1}, "S": {"a": 0.104, "b": 0.097, "c": 0.101}}}, "ground_state": {"method": "r²SCAN", "program": "dft", "energy_above_hull_meV_per_atom": 57, "magnetic_order": "none"}, "notes_on_the_results": {"notes": ["The zone's boundary is listed only where a wave doubles the cell. The softest mode there has 82% of its kinetic energy on Bi and 13% on S. Bi moves furthest.", "The spectrum has no gap wider than 6 cm⁻¹.", "It's calculated as a metal, without LO–TO splitting, so if the real crystal has a gap, the top of each band of modes may be too low.", "The remaining notes are on the crystal's structure and ground state.", "Spin–orbit coupling takes the ground state's density of states at the Fermi level from 0.03 to 0.09 per eV per atom."]}, "run_times": {"this_property": ["r²SCAN single point (14 atoms, 128 k-points): 29 s on 4 vCPUs (AMD EPYC).", "r²SCAN single point, 64 runs: from 11 s (14 atoms, 128 k-points) to 58 s (28 atoms, 64 k-points) on 16 vCPUs, summing to 36 min.", "phonopy, phonon spectrum and thermal properties from given force constants (14 atoms): 2 s on 4 vCPUs (AMD EPYC).", "phonopy, phonon density of states from given force constants (14 atoms): 1 s on 4 vCPUs (AMD EPYC).", "phonopy, phonon dispersion from given force constants (14 atoms): 2 s on 4 vCPUs (AMD EPYC).", "Together these used 9.6 vCPU-hours."]}}